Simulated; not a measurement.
{"formula": "Cu2ZnSiSe2S2", "space_group": "C2", "property": "doping limits", "method": {"name": "r²SCAN supercells of the charged native defects, at one k-point, corrected for their size, and set against HSE06's band edges", "program": "VASP 6.6.1, with our DFT code for the band edges and the permittivity, and pydefect 0.10.1 for the correction", "known_error": "Where two crystals' limits differed by 0.75 eV or more, the one with the lower value had reached the higher measured carrier density in 26 of 26 p-type pairs, mostly against three oxides, and 36 of 47 n-type ones, and in wide gaps the limits can be too hopeful by 0.7 eV or more."}, "notes": ["A limit is the Fermi level at which the first of these native defects costs nothing, and says nothing of whether a dopant dissolves or is shallow.", "The remaining notes are on the crystal's structure and ground state.", "r²SCAN puts Cu's and Ag's filled d levels too high, so such a compound's gap is typically 0.6 to 1.1 eV too narrow, and can close."], "structure": {"cell": {"a": 12.006, "b": 5.363, "c": 5.373, "beta": 116.04}, "sites": [["Cu", "4c", 0.2502, 0, 0.2811], ["Zn", "2a", 0, 0.4911, 0], ["Si", "2b", 0, 0.0148, 0.5], ["Se", "4c", 0.1277, 0.7682, 0.8631], ["S", "4c", 0.1204, 0.2381, 0.3859]], "relaxed_in": "r²SCAN", "starting_structure": "a calculated one from the Open Quantum Materials Database"}, "values": {"host_band_gap_eV": 2.06, "p_type_limit_above_valence_band_eV": 0.17, "n_type_limit_below_conduction_band_eV": 1.27, "growth_for_these_limits": "the only one that competing phases leave"}, "ground_state": {"method": "r²SCAN", "program": "our DFT code", "energy_above_hull_meV_per_atom": 10, "magnetic_order": "none"}, "notes_on_the_results": {"notes": ["The limits are from vacancies of Cu, Zn, Si, Se and S; the vacancy of a whole SiSe₂S₂ ion; interstitial Cu, Zn, Si, Se and S; the antisites S on Cu, S on Zn, S on Si, Se on Cu, Se on Zn, Se on Si, Cu on S, Cu on Se, Zn on S, Zn on Se, Zn on Cu, Si on Cu, Si on Zn, Cu on Zn, Cu on Si, Zn on Si, Si on S and Si on Se. Net charges are in brackets, with any spin. With its electrons paired, each is taken at its usual charges, or, if it has none, at growing charges of both signs, up to one that is too great for it, and beyond 4 only as far as its ions' full charges lead. Unpaired electrons are tried where one of those states has a level for them. A listed state needn't be the defect's stable one anywhere in the gap, and at a high charge may include carriers that the host traps beside it. No molecular ion was calculated as an interstitial. The supercell has 48 atoms, and its images lie 10.1 Å apart. There, at one mean-value k-point, away from Γ, VASP relaxed 112 defect structures with PBEsol, and then, with r²SCAN, each defect's best at each charge that it held. A relaxation stops, often at its first step in the second functional, once it is predicted to gain under 4 meV more in the first or 8 meV in the second, and that gain is counted. One that runs out of steps may have up to 50 meV left. The size correction (after Kumagai and Oba) uses a static permittivity of 9.2 to 10.2 by axis.", "Aligned by the mean electrostatic potential, HSE06's valence-band top lies 0.66 eV below r²SCAN's, and its conduction-band bottom 0.15 eV above r²SCAN's, whose gap is 1.25 eV with the supercell's settings. The chemical potentials are bounded by the crystal's competing phases, calculated in our DFT code with r²SCAN at 0 K. Any lower form of its own formula is ignored. These energies put the crystal 10 meV per atom above its competing phases of other formulas, which is within the functional's error, so it is taken as level with them, which narrows the chemical potentials' range or fixes them.", "p-type limit: 0.17 eV, counted from the valence-band top into the gap. With the Fermi level there, Zn on Cu (+) costs nothing. By HSE06's edges that is too near the edge to tell whether p-type doping is hindered. This is with chemical potentials, counted from the elements at 0 K, of −0.02 eV for Cu, −1.08 eV for Zn, −0.33 eV for Si, −0.62 eV for Se and −1.00 eV for S, in equilibrium with solid Cu₄Si from our own calculations, solid ZnSe from the Materials Project, solid Cu₃SiSe₄ from OQMD, solid Cu₂ZnSiS₄ from the Materials Project and solid SiSe₂ (structure by analogy). The limit depends on how stable solid Cu₄Si, solid Cu₃SiSe₄ and solid SiSe₂ really are, for which only a predicted structure was used.", "In that growth, with the Fermi level at the valence-band top, the formation energies, in the order in which the donors would pin it, are −0.17 eV for Zn on Cu (+), 0.51 eV for Si on Zn (2+), 1.14 eV for Si on Cu (3+), 0.79 eV for interstitial Cu (+), 1.65 eV for the S vacancy (2+), 1.67 eV for the Se vacancy (2+), 1.70 eV for Si on Cu (2+, spin 1/2), 1.76 eV for interstitial Zn (2+), 4.04 eV for the SiSe₂S₂ vacancy (4+), 1.30 eV for Si on Zn (+, spin 1/2), 2.64 eV for interstitial Si (2+), 1.71 eV for Cu on S (+), 3.49 eV for Zn on S (2+), 1.79 eV for Cu on Se (+), 3.60 eV for Zn on Se (2+), 2.40 eV for the Se vacancy (+, spin 1/2), 2.59 eV for Zn on S (+, spin 1/2), 2.68 eV for Se on Cu (+), 2.80 eV for interstitial Zn (+, spin 1/2), 3.22 eV for Zn on Se (+, spin 1/2), 3.40 eV for interstitial Si (+, spin 1/2) and 4.25 eV for S on Cu (+). Where a defect costs more at a greater charge, by these energies it never takes that charge with the Fermi level in the gap. For the SiSe₂S₂ vacancy (3+) there is only a rough estimate from PBEsol, by which it would pin the Fermi level later. Zn on Cu (+) has 2 S at 2.33 Å and 2 Se at 2.42 Å, where Cu had 2 S at 2.27 Å and 2 Se at 2.42 Å.", "n-type limit: 1.27 eV, counted from the conduction-band bottom into the gap. With the Fermi level there, Cu on Zn (−) costs nothing. This is in the same growth. The limit depends on how stable solid Cu₄Si, solid Cu₃SiSe₄ and solid SiSe₂ really are, for which only a predicted structure was used.", "In that growth, with the Fermi level at the conduction-band bottom, the formation energies, in the order in which the acceptors would pin it, are −1.27 eV for Cu on Zn (−), −0.99 eV for the Cu vacancy (−), −1.58 eV for the Zn vacancy (2−), −0.98 eV for Zn on Si (2−), −0.50 eV for Cu on Si (2−, spin 1/2), −0.55 eV for Cu on Si (3−), 0.09 eV for the Zn vacancy (−, spin 1/2), 0.85 eV for the Si vacancy (4−), 0.75 eV for the Si vacancy (3−, spin 1/2), 1.16 eV for the S vacancy (2−), 0.59 eV for Zn on Si (−, spin 1/2), 1.40 eV for Si on Se (2−), 2.26 eV for Cu on S (3−), 1.51 eV for Si on S (2−), 1.51 eV for the Se vacancy (2−), 2.50 eV for Cu on Se (3−), 2.78 eV for the Se vacancy (3−, spin 1/2), 4.27 eV for Zn on Se (4−), 3.54 eV for Zn on Se (3−, spin 1/2), 5.90 eV for Zn on Se (5−, spin 1/2), 2.39 eV for Cu on Se (2−, spin 1/2), 4.98 eV for Zn on S (4−), 1.26 eV for the S vacancy (−, spin 1/2), 2.53 eV for interstitial S (2−), 3.82 eV for Zn on S (3−, spin 1/2), 2.89 eV for Zn on Se (2−), 2.93 eV for interstitial Se (2−), 1.49 eV for Si on Se (−, spin 1/2), 1.50 eV for Si on S (−, spin 1/2), 3.15 eV for Zn on S (2−), 1.80 eV for Cu on S (−), 1.82 eV for the Se vacancy (−, spin 1/2), 1.96 eV for Cu on Se (−), 2.76 eV for interstitial S (−, spin 1/2), 3.08 eV for interstitial Se (−, spin 1/2), 3.13 eV for Zn on S (−, spin 1/2) and 3.15 eV for Zn on Se (−, spin 1/2). Where a defect costs more at a greater charge, by these energies it never takes that charge with the Fermi level in the gap. For a lower form of Zn on S (4−) there is only a rough estimate from PBEsol, by which it would pin the Fermi level later. Cu on Zn (−) has 2 S at 2.30 Å and 2 Se at 2.46 Å, where Zn had 2 S at 2.37 Å and 2 Se at 2.47 Å.", "The S vacancy (+), interstitial Si (4+), interstitial Si (3+), S on Cu (3+), S on Cu (2+), S on Zn (4+), S on Zn (2+), S on Zn (3+), S on Zn (+), S on Si (2+), S on Si (+), Se on Cu (3+), Se on Cu (2+), Se on Zn (4+), Se on Zn (2+), Se on Zn (3+), Se on Zn (+), Se on Si (2+), Se on Si (+), Cu on S (3+), Cu on S (2+), Cu on Se (3+), Cu on Se (2+), Zn on S (4+), Zn on S (3+), Zn on Se (4+) and Zn on Se (3+) are left out, since each doesn't hold that charge here, and takes electrons from the valence band or from distant atoms. Cu on S (2−) is left out, since it doesn't hold that charge here, and gives electrons to the conduction band or to distant atoms. Whether a defect holds a charge was tested only in PBEsol or r²SCAN, so a state that is left out might be held with the Fermi level between r²SCAN's band edge and HSE06's. The p-type limit lies beyond r²SCAN's own band edge, so such a state could pin the Fermi level sooner. A hole or an electron in a wide orbital that is made of a band's own states is taken to move with that band's edge from r²SCAN to HSE06. The formation energies above include that change, which is 1.32 eV for S on Cu (+), 1.32 eV for Zn on S (2+), 1.32 eV for Zn on Se (2+), 0.66 eV for Zn on Se (+, spin 1/2), 0.15 eV for the Se vacancy (3−, spin 1/2), 0.66 eV for the Zn vacancy (−, spin 1/2) and 0.66 eV for Zn on Si (−, spin 1/2)."]}, "run_times": {"this_property": ["Our DFT code, r²SCAN single point (8 atoms, 60 k-points): 18 s on 4 vCPUs (AMD EPYC 7R13).", "Our DFT code, HSE06 single point with band energies (8 atoms, 5×5×5 k-mesh, bands at 2 k-points): 68 s on 16 vCPUs (AMD EPYC).", "Our DFT code, r²SCAN single point with band energies (8 atoms, 128 k-points, bands at 4 k-points): 18 s on 4 vCPUs (Intel Xeon 6975P-C).", "Our DFT code, r²SCAN DFPT Γ-point phonons, permittivity and Born charges with their ground state (8 atoms, 128 k-points, further k-points of its own for the field's response): 6 s on one H100 GPU.", "pydefect, finite-size charge corrections, 171 runs: 1 to 4 s each on 4 vCPUs, summing to 6.1 min.", "Its runs, timed or not, include those on the perfect crystal, and any on an element, but not those behind its hull of competing phases."]}}